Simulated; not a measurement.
{"fragment": "O2", "formula": "O2", "covered_by": "C2H5*, 6 in the cell, or 5.9 a nm²", "face": "Ru(0001)", "about": "Part of a network of reactions for the thermal atomic layer deposition of Ru on itself. The slab was cut from the crystal at rev-vdW-DF2's lattice (a = 2.711, c = 4.276 Å), and is 6.4 Å thick, with its lowest 50% of atoms held. In rev-vdW-DF2's tests of this slab with Cl, CO and an adatom, a finer k-mesh than the energies' moved an energy of adsorption by up to 0.01 eV (0.5%), a wider cell (where the site was the same) by 0.01 eV (0.6%), and more held layers by 0.07 eV (3.3%), where the percentages are of those energies' mean size.", "method": "Plane-wave PAW DFT in our DFT code. rev-vdW-DF2 made the structures and vibrations, from starts that learned potentials proposed, and r²SCAN+rVV10, optB88-vdW and RPBE are single points on those structures. optB88-vdW is close kin to rev-vdW-DF2, so their agreement shows little. RPBE has no dispersion, so it binds large fragments too weakly, to the slab and to each other. A star marks what is adsorbed. Energies are electronic, with no zero-point energy unless they say so. PET-MAD ran with D3 dispersion. The slab is Ru64, with its lowest 32 atoms held, in a cell of 1.02 nm² by 25 Å, with a dipole correction. Its k-mesh is 2×2 shifted for structures and 3×3 shifted for energies, which are extrapolated from a Gaussian smearing of 0.2 eV. Each energy had a search for lower electronic states. rev-vdW-DF2's also tested for a magnet, and the other methods have spin only where it found one. In a bond or a structure the slab's atoms are marked (s) and the layer's (l), and z is from the slab's highest atom under the layer alone. Atoms count as bonded within 1.22 times the sum of their covalent radii plus 0.1 Å, and hollows of different stacking aren't told apart. Wavenumbers are with the slab held still, so by the reduced mass the stretch of a bond to one of its atoms is too low, by up to about half where that atom is much the lighter. The layer is held still too, so the stretch of a heavy atom's bond to one of its light atoms can be several times too low. The layer's copies are spectators, and whatever the equation names is added to them. Every structure has that same count, which stay whole on the slab but are arranged anew, and its energy is taken against the layer alone, as its own search arranged it, which needn't be the lowest way. What is added can squeeze the spectators into the rest of a small cell, which can cost more than on a wide face at this coverage. Only a metal atom that is added, bare or in a complex, may bond to spectators, and not if one of its ligands is their like. Any other bond to one counts as another species, and so as another step. Whether such a layer would form, or last at a process's temperature, isn't tested here.", "the_layer_alone_in_rev-vdW-DF2": {"copies_by_their_bonds": {"C to 3 Ru; H to 1 Ru": 2, "C to 1 Ru": 2, "C to 3 Ru; H to 1 Ru (×2)": 1, "C to 2 Ru; H to 1 Ru": 1}}, "known_errors": ["Against 9 binding energies of H, O and small molecules on Ru, Rh and Ir, derived from measurements, the mean absolute error was 0.33 eV (29% of the mean size) in rev-vdW-DF2, 0.49 (43%) in r²SCAN+rVV10, 0.33 (29%) in optB88-vdW and 0.29 (25%) in RPBE. In rev-vdW-DF2, all of them were too strong. RPBE's error is mostly that of NH₃ and two alkanes, which it binds too weakly or not at all. In rev-vdW-DF2, 7 differences between them of over 0.2 eV (0.61 on average) were 25% off, and 100% had the right sign. So rev-vdW-DF2 missed our pass mark (0.2 eV and 25%, with differences under 50% off and 85% right in sign). Trends between faces are barely tested. No measured case had a halogen, a precursor or a large ligand, or was on Mo or a compound.", "That check is of clean faces. Among spectators only two values were checked, water's binding among O on Ru and CO's barrier to burning among O on Rh (with 0.44 of a layer, against the measured 0.5), and the mean absolute error was 0.18 eV (20% of the mean size) in rev-vdW-DF2, 0.33 (37%) in r²SCAN+rVV10, 0.18 (21%) in optB88-vdW and 0.27 (30%) in RPBE. These are too few for a pass.", "A lower arrangement may exist. A fragment that is no step's reactant has seldom had such a start.", "Of 161 random states and tops on covered faces, a search twice as long from another seed found one lower by over 0.1 eV for 29 (18%), by 1.12 eV at most, and only a higher one for 25. It found one for 1 of the 2 that had none.", "In 14 random cases with no spin in the narrower cells, VASP's r²SCAN+rVV10 gave the saddles' heights over their two ends within 0.008 eV of this program's on average (1.0% of their mean size), and 0.04 eV at worst."], "search": "The learned potential PET-MAD relaxed 56 starts, and then 32 changes to the lowest. The starts brought the free molecule down onto the layer or into a hole in it, or took its poses from the clean face, so a lower form may lie behind a barrier. One more had DFT's state on the clean face, held while the spectators settled. Some were set aside, as a spectator rose out of contact with the slab (3 starts). Another learned potential relaxed the lowest again. DFT relaxed 6 of the proposed structures.", "reaction": "O2(g) → O2*", "its_energy_eV": {"covered": {"rev-vdW-DF2": -1.9, "r²SCAN+rVV10": -1.8, "optB88-vdW": -2.01, "RPBE": -0.99, "range": "1.02 eV, 61% of their mean size (0.21 eV without RPBE)", "signs": "agree"}}, "in_rev-vdW-DF2": {"bonded": "O to 1 Ru; O to 2 Ru", "bonds_to_the_slab_Å": {"O1–Ru(s)": [1.97], "O2–Ru(s)": [2.1, 2.29]}, "own_bonds_Å": {"O1–O2": 1.5}, "bader_charge_e": -0.99, "bader_charges_e": {"O1": -0.47, "O2": -0.52}, "work_function_eV": {"the_layer_alone": 3.65, "with_it": 4.11}, "wavenumbers_cm-1": "154 204 258 366 443 578", "to_the_nearest_spectators_Å": ["O2–H(l) 2.30", "O1–H(l) 2.51", "O1–H(l) 2.61"], "structure_Å": "O1 0.00 0.00 1.85; O2 0.06 1.48 1.65; Ru(s) -0.07 -0.56 -0.03; Ru(s) -1.39 1.77 -0.10; Ru(s) 1.23 1.74 -0.08; H(l) -2.17 1.12 2.05; H(l) -0.85 -2.06 3.02; H(l) 1.91 -1.46 2.86"}, "notes": ["So that value says nothing of the layer's effect, and isn't given."], "doubts": ["Some of these results are doubtful; see the notes after them."], "notes_on_the_results": {"doubts": ["In rev-vdW-DF2 2 of 6 starts of O2* didn't stay as they were. The lowest of those became 2 O*, 1.99 eV below the given state, which may be short-lived."]}, "run_times": ["a search for a fragment's layers with the learned potential PET-MAD (141 atoms): 2,943 s on 16 vCPUs (AMD EPYC).", "anneals by molecular dynamics, and relaxations with a learned potential, and not DFT (106 atoms): 96 s on one shared H100.", "relaxations with a learned potential, and not DFT, 2 runs (106 to 108 atoms): 2 s each on one shared H100.", "rev-vdW-DF2 relaxation of a slab in our DFT code, 10 runs (106 to 108 atoms): 75 to 440 s each on 16 vCPUs (AMD EPYC, Intel Xeon).", "rev-vdW-DF2 single point on a slab in our DFT code, with a search for lower electronic states, 3 runs (106 to 108 atoms): 28 to 378 s each on 16 vCPUs (AMD EPYC).", "a search for a fragment's poses with the learned potential PET-MAD (66 atoms): 117 s on 16 vCPUs (AMD EPYC).", "a search for a fragment's poses among spectators with the learned potential PET-MAD (108 atoms): 397 s on 16 vCPUs (AMD EPYC).", "a search for spectators' places around a held fragment with the learned potential PET-MAD (108 atoms): 204 s on 16 vCPUs (AMD EPYC).", "r²SCAN+rVV10 single point on a slab in our DFT code, with a search for lower electronic states, 2 runs (106 to 108 atoms): 183 to 211 s each on 16 vCPUs (AMD EPYC).", "optB88-vdW single point on a slab in our DFT code, with a search for lower electronic states, 2 runs (106 to 108 atoms): 52 to 221 s each on 16 vCPUs (AMD EPYC, Intel Xeon).", "RPBE single point on a slab in our DFT code, with a search for lower electronic states, 2 runs (106 to 108 atoms): 40 to 50 s each on 16 vCPUs (AMD EPYC).", "rev-vdW-DF2 force constants of an adsorbate by finite differences in our DFT code (108 atoms): 189 s on 16 vCPUs (AMD EPYC)."]}